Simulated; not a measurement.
{"material": "amorphous SiO₂/largely crystalline HfO₂ with an oxide layer of 75% Ge and 25% Sr", "family": "dipole layers between amorphous silica and largely crystalline hafnia", "design": {"dopant": "Ge", "codopant": "Sr", "share": 25}, "added_cations_1e14_per_cm2": {"Ge": 5.44, "Sr": 1.81}, "method": "Learned potentials made this structure. NEP89 quenched the two films, and PET-MAD relaxed them, and then, with every mass set to 25 u, melted the middle of the stack at 5000 K, held it at 3200 K for 4.5 ps, cooled it to 1400 K in 9 ps and then to 100 K, and relaxed it. r²SCAN at 500 eV (PAW, Γ point, dipole correction) then relaxed it for up to 12 steps, towards 0.12 eV/Å. Atoms tagged 0 stayed where the potentials put them, and those tagged 2 moved as one body. The undoped stacks' and crystalline oxides' values were calculated beforehand in the DFT code, with the same PAW files. A threshold shift is the vacuum step of a blank, which is the same stack with a layer of HfO₂, less this stack's.", "check_against_measurements": "This method missed its check: for six elements, differences between mean shifts were 0.32 V off, where 0.25 was allowed and predicting no change gives 0.44. That supports a large change's direction, and not its size. The other quantities are unchecked. No measured shift was compared for Ge. Measured with Sr alone, in other stacks: the most negative of five caps of unknown dose (Kirsch et al., Applied Physics Letters, 2008), whose shifts were 0.25 to 0.6 V in size (Sivasubramani et al., VLSI Symposium 2007).", "limits": "There is no silicon channel, gate metal or fixed charge, and the layer was put at the interface by hand. The potentials have no explicit long-range electrostatics. PET-MAD's energies favour large dipoles more than r²SCAN's do, so it probably exaggerates differences between layers. The slab's free faces can set its gap. The melt's height is fixed by an assumed volume for each oxide, which the added thickness mostly repeats.", "note": "This is one small glass. Its step scatters from glass to glass by 0.6 to 1.2 V, depending on the layer, so only the mean of many is a prediction. A state's shares are as the DFT code divides it among the atoms, and another division would give other shares.", "zero_of_the_shifts": "The blank only adds HfO₂ to HfO₂, which should shift nothing, yet its vacuum step lies 0.26 ± 0.05 V from that of the stack with no layer, for an unknown cause. So the zero of these shifts is unsure by about that much, and those from the blank were mostly more negative than the measured ones.", "threshold_shift_of_all_cells_V": {"mean": -0.5, "standard_error": 0.07, "cells": 128, "mean_from_the_stack_with_no_layer": -0.235}, "r2SCAN": {"vacuum_step_hafnia_less_silica_eV": -0.352, "slab_gap_eV": 4.056, "highest_filled_state_shares": {"O": 0.95, "Si": 0.0, "Hf": 0.05, "Ge": 0.0, "Sr": 0.0}, "lowest_empty_state_shares": {"O": 0.64, "Si": 0.07, "Hf": 0.09, "Ge": 0.14, "Sr": 0.07}, "threshold_shift_V": -1.308, "largest_force_left_eV_per_angstrom": 0.102, "dopants": {"Ge": {"effective_coordination_number": 4.13, "oxygen_bond_angstrom": 1.769, "share_of_its_oxygens_on_Si": 0.21, "share_of_its_oxygens_on_Hf": 0.83}, "Sr": {"effective_coordination_number": 4.07, "oxygen_bond_angstrom": 2.516, "share_of_its_oxygens_on_Si": 0.11, "share_of_its_oxygens_on_Hf": 0.89}}, "Si_O_Si_bridges": 44, "oxygens_on_one_Si": 8, "O_O_bonds": 0}, "structure_from_the_learned_potentials": {"cell_angstrom": [10.5, 10.5, 29.0], "elements": "O O O O O O Si O O O O Si O Si O O O O O O Si Si O O O Si O O Si Si O O Si O O O Si Si O O O Si O Si O Si O O O O O Si Si Si O O Si Si O Si O Si O Si O O O Si O O O Si O Hf Hf O O Hf O Hf Hf O O Hf O O Hf O O O O O Hf Hf Hf O O O O O O Hf O Hf O O O Hf O Hf O Hf Hf Hf O O Hf O O O O O O Hf O O O O O O O O Hf O O O Hf Hf O O Hf Hf O O O Ge O O O O O O O Ge O Ge O Sr Ge O O O Sr Ge Ge O", "tags": "0111001010010010101010111001010000101100101101000110011100100100110111011222112211222222211111112221222212221112211111212111122211211221212221111111111111111111111111", "positions_angstrom": [[5.513, 0.102, 5.466], [9.813, 0.353, 9.56], [7.875, 4.509, 14.384], [6.321, 7.212, 10.133], [1.048, 9.253, 6.23], [4.401, 6.578, 8.354], [4.341, 3.702, 9.634], [0.268, 1.223, 5.425], [7.116, 1.027, 12.236], [9.171, 1.807, 7.411], [7.974, 6.078, 5.297], [4.426, 5.436, 12.251], [6.774, 4.021, 6.275], [9.333, 6.546, 8.038], [9.623, 8.733, 11.072], [2.059, 8.61, 8.543], [0.079, 6.388, 12.092], [5.366, 3.629, 8.357], [9.364, 6.542, 9.674], [2.837, 3.448, 8.916], [5.069, 7.723, 9.255], [8.251, 4.642, 6.075], [4.454, 5.025, 10.644], [8.026, 6.986, 12.064], [2.858, 5.807, 12.588], [6.03, 10.327, 8.48], [4.247, 4.987, 6.312], [6.25, 0.146, 10.019], [10.263, 1.562, 8.563], [2.366, 8.454, 10.087], [8.074, 7.434, 7.484], [4.642, 2.486, 6.058], [9.298, 1.867, 5.791], [9.106, 3.44, 5.353], [10.145, 0.677, 12.019], [2.879, 0.58, 5.965], [5.982, 0.065, 11.608], [9.053, 3.432, 14.743], [4.71, 0.629, 7.939], [7.489, 8.835, 5.37], [4.453, 0.444, 12.07], [4.408, 0.924, 6.349], [1.894, 6.967, 10.463], [3.532, 1.81, 11.852], [7.22, 0.104, 7.426], [1.56, 5.871, 11.595], [5.75, 8.758, 8.243], [9.016, 5.047, 7.464], [2.831, 7.26, 6.409], [2.16, 1.843, 10.923], [1.532, 9.622, 10.848], [1.318, 0.357, 6.345], [1.547, 7.996, 7.136], [1.665, 3.126, 10.036], [0.82, 1.13, 15.147], [1.412, 4.391, 10.999], [7.268, 7.373, 6.05], [4.265, 6.544, 6.732], [6.375, 9.063, 12.13], [5.257, 3.793, 6.744], [1.049, 0.831, 7.882], [6.518, 7.512, 11.691], [5.643, 7.14, 6.09], [7.098, 10.354, 5.814], [4.561, 2.587, 10.815], [3.994, 8.474, 10.248], [0.276, 7.023, 7.418], [10.457, 10.107, 10.847], [10.493, 3.842, 14.168], [0.234, 2.876, 9.342], [8.124, 0.929, 5.153], [9.432, 7.132, 11.188], [2.216, 4.568, 20.281], [0.466, 1.846, 23.416], [0.467, 7.101, 23.415], [5.719, 2.999, 23.838], [2.678, 4.957, 18.011], [1.709, 2.991, 14.761], [9.22, 8.25, 23.839], [9.217, 9.686, 22.311], [0.324, 0.534, 19.633], [9.144, 9.73, 20.111], [2.211, 8.248, 23.841], [7.466, 7.102, 23.42], [7.466, 0.596, 21.83], [3.966, 0.596, 21.828], [2.217, 4.435, 22.318], [5.717, 8.25, 23.847], [9.217, 5.808, 23.788], [4.707, 7.392, 19.106], [9.308, 1.834, 20.093], [9.86, 1.001, 17.844], [3.937, 0.688, 19.467], [9.459, 0.561, 15.847], [7.582, 0.612, 19.821], [9.422, 6.931, 19.538], [7.47, 3.323, 22.023], [3.966, 5.848, 21.833], [0.47, 5.839, 21.835], [6.01, 6.262, 15.394], [0.468, 3.313, 22.026], [3.966, 7.098, 23.419], [5.714, 0.558, 23.785], [2.215, 9.683, 22.31], [0.544, 3.726, 18.396], [0.466, 8.563, 22.016], [2.219, 5.806, 23.789], [5.718, 4.439, 22.314], [4.074, 2.828, 18.915], [3.988, 5.636, 19.636], [8.871, 9.857, 14.041], [5.716, 9.687, 22.316], [9.22, 4.437, 22.317], [7.612, 5.772, 19.522], [3.215, 7.302, 16.618], [9.222, 4.528, 20.046], [9.115, 3.026, 18.386], [3.38, 9.657, 18.115], [2.214, 2.995, 23.846], [7.376, 9.804, 18.279], [3.967, 3.321, 22.029], [2.527, 2.514, 16.596], [7.619, 4.43, 18.033], [5.253, 7.174, 17.184], [5.813, 4.806, 20.199], [9.215, 0.556, 23.783], [3.967, 8.57, 22.03], [0.466, 0.589, 21.832], [9.177, 2.951, 16.292], [2.274, 9.912, 20.256], [7.465, 5.849, 21.835], [5.036, 0.97, 17.52], [9.031, 8.504, 18.32], [9.217, 2.998, 23.843], [5.715, 5.808, 23.788], [3.024, 2.317, 13.315], [7.467, 1.852, 23.412], [0.575, 5.605, 19.446], [7.466, 8.57, 22.029], [2.215, 0.554, 23.782], [3.966, 1.848, 23.414], [5.764, 3.335, 17.767], [2.15, 7.067, 19.668], [9.321, 9.068, 16.438], [7.352, 7.201, 18.02], [2.213, 8.636, 18.959], [5.704, 3.336, 15.805], [1.977, 1.634, 19.173], [2.154, 4.91, 15.286], [7.16, 2.116, 18.642], [8.772, 1.956, 14.1], [5.659, 10.437, 20.176], [5.713, 8.972, 16.175], [2.303, 3.164, 18.247], [5.11, 4.399, 13.297], [8.665, 0.662, 12.952], [5.103, 5.239, 17.799], [7.886, 7.861, 14.879], [6.344, 10.413, 16.951], [0.567, 6.402, 17.459], [7.419, 0.774, 15.96], [5.348, 6.76, 12.484], [3.025, 0.122, 15.961], [2.071, 5.966, 16.636], [6.121, 4.644, 14.752], [0.606, 9.209, 18.485]]}, "structure_after_r2SCAN": {"cell_angstrom": [10.5, 10.5, 29.0], "elements": "O O O O O O Si O O O O Si O Si O O O O O O Si Si O O O Si O O Si Si O O Si O O O Si Si O O O Si O Si O Si O O O O O Si Si Si O O Si Si O Si O Si O Si O O O Si O O O Si O Hf Hf O O Hf O Hf Hf O O Hf O O Hf O O O O O Hf Hf Hf O O O O O O Hf O Hf O O O Hf O Hf O Hf Hf Hf O O Hf O O O O O O Hf O O O O O O O O Hf O O O Hf Hf O O Hf Hf O O O Ge O O O O O O O Ge O Ge O Sr Ge O O O Sr Ge Ge O", "tags": "0111001010010010101010111001010000101100101101000110011100100100110111011222112211222222211111112221222212221112211111212111122211211221212221111111111111111111111111", "positions_angstrom": [[5.513, 0.102, 5.466], [9.825, 0.345, 9.551], [7.976, 4.285, 14.362], [6.318, 7.146, 10.115], [1.048, 9.253, 6.23], [4.401, 6.578, 8.354], [4.342, 3.673, 9.631], [0.268, 1.223, 5.425], [7.108, 0.93, 12.291], [9.171, 1.807, 7.411], [7.974, 6.078, 5.297], [4.465, 5.356, 12.276], [6.774, 4.021, 6.275], [9.333, 6.546, 8.038], [9.621, 8.681, 10.984], [2.059, 8.61, 8.543], [0.118, 6.381, 12.086], [5.366, 3.629, 8.357], [9.377, 6.478, 9.665], [2.837, 3.448, 8.916], [5.082, 7.713, 9.256], [8.251, 4.642, 6.075], [4.465, 4.966, 10.663], [8.052, 6.932, 12.039], [2.898, 5.764, 12.597], [6.03, 10.327, 8.48], [4.247, 4.987, 6.312], [6.294, 0.156, 10.006], [10.263, 1.562, 8.563], [2.383, 8.429, 10.086], [8.074, 7.434, 7.484], [4.642, 2.486, 6.058], [9.298, 1.867, 5.791], [9.106, 3.44, 5.353], [10.12, 0.57, 12.027], [2.879, 0.58, 5.965], [5.991, 0.008, 11.587], [9.157, 3.211, 14.736], [4.71, 0.629, 7.939], [7.489, 8.835, 5.37], [4.448, 0.366, 11.996], [4.408, 0.924, 6.349], [1.943, 6.933, 10.461], [3.544, 1.739, 11.796], [7.22, 0.104, 7.426], [1.603, 5.843, 11.603], [5.75, 8.758, 8.243], [9.016, 5.047, 7.464], [2.831, 7.26, 6.409], [2.156, 1.808, 10.887], [1.536, 9.582, 10.853], [1.318, 0.357, 6.345], [1.547, 7.996, 7.136], [1.668, 3.112, 10.032], [0.934, 0.872, 15.079], [1.429, 4.371, 11.002], [7.268, 7.373, 6.05], [4.265, 6.544, 6.732], [6.361, 8.994, 12.057], [5.257, 3.793, 6.744], [1.049, 0.831, 7.882], [6.534, 7.441, 11.676], [5.643, 7.14, 6.09], [7.098, 10.354, 5.814], [4.569, 2.519, 10.764], [4.009, 8.47, 10.238], [0.276, 7.023, 7.418], [10.46, 10.062, 10.824], [10.578, 3.631, 14.124], [0.235, 2.878, 9.333], [8.124, 0.929, 5.153], [9.456, 7.09, 11.171], [2.407, 4.239, 20.224], [0.664, 1.517, 23.368], [0.665, 6.772, 23.366], [5.917, 2.67, 23.789], [2.872, 4.672, 17.96], [1.775, 2.774, 14.758], [9.418, 7.922, 23.79], [9.416, 9.357, 22.262], [0.529, 0.228, 19.59], [9.34, 9.42, 20.056], [2.41, 7.919, 23.792], [7.664, 6.773, 23.371], [7.664, 0.268, 21.781], [4.164, 0.268, 21.779], [2.415, 4.106, 22.269], [5.915, 7.921, 23.798], [9.415, 5.479, 23.739], [4.899, 7.09, 19.106], [9.513, 1.521, 20.048], [10.061, 0.728, 17.793], [4.136, 0.392, 19.437], [9.6, 0.296, 15.827], [7.779, 0.316, 19.776], [9.596, 6.632, 19.509], [7.668, 2.994, 21.974], [4.165, 5.519, 21.784], [0.668, 5.51, 21.786], [6.14, 6.029, 15.367], [0.666, 2.985, 21.977], [4.164, 6.77, 23.37], [5.912, 0.23, 23.736], [2.414, 9.355, 22.261], [0.721, 3.445, 18.376], [0.665, 8.234, 21.968], [2.418, 5.477, 23.74], [5.916, 4.11, 22.265], [4.257, 2.556, 18.867], [4.181, 5.32, 19.596], [8.873, 9.607, 13.98], [5.914, 9.358, 22.266], [9.418, 4.108, 22.268], [7.786, 5.477, 19.482], [3.382, 7.028, 16.629], [9.391, 4.226, 20.012], [9.295, 2.747, 18.366], [3.593, 9.364, 18.067], [2.413, 2.667, 23.797], [7.591, 9.522, 18.224], [4.165, 2.993, 21.98], [2.624, 2.252, 16.569], [7.801, 4.155, 17.988], [5.43, 6.918, 17.178], [6.011, 4.469, 20.145], [9.414, 0.227, 23.734], [4.166, 8.241, 21.981], [0.664, 0.26, 21.782], [9.353, 2.741, 16.276], [2.486, 9.598, 20.202], [7.664, 5.52, 21.786], [5.211, 0.685, 17.49], [9.235, 8.199, 18.278], [9.415, 2.669, 23.794], [5.913, 5.479, 23.739], [3.071, 2.221, 13.266], [7.665, 1.524, 23.364], [0.749, 5.316, 19.431], [7.664, 8.241, 21.98], [2.413, 0.225, 23.733], [4.164, 1.52, 23.365], [5.954, 3.06, 17.736], [2.338, 6.761, 19.619], [9.514, 8.797, 16.385], [7.538, 6.916, 17.979], [2.425, 8.329, 18.896], [5.83, 3.095, 15.762], [2.17, 1.34, 19.144], [2.251, 4.684, 15.253], [7.34, 1.835, 18.623], [8.855, 1.733, 14.128], [5.856, 10.126, 20.116], [5.928, 8.688, 16.137], [2.478, 2.892, 18.238], [5.164, 4.282, 13.272], [8.653, 0.472, 12.974], [5.3, 4.97, 17.763], [8.105, 7.511, 14.88], [6.525, 10.133, 16.924], [0.716, 6.119, 17.447], [7.581, 0.558, 15.968], [5.395, 6.675, 12.493], [3.156, -0.101, 15.955], [2.226, 5.704, 16.631], [6.218, 4.418, 14.721], [0.812, 8.911, 18.435]]}, "run_times": ["melt and quench of 2 cells with the learned potential PET-MAD, 64 runs (166 atoms): 2,012 to 7,295 s each on 4 vCPUs (AMD EPYC, Intel Xeon).", "r²SCAN relaxation, 128 runs (166 atoms): 103 to 1,021 s each on 16 vCPUs (AMD EPYC, Intel Xeon).", "HSE06 single point, 4 runs (166 atoms): 735 to 802 s each on 16 vCPUs (AMD EPYC, Intel Xeon)."]}